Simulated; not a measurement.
{"formula": "Ra2FeThO6", "space_group": "Fm-3m", "property": "magnetic ground state among collinear orders", "method": {"name": "r²SCAN+U (U = 2.5 eV on Fe)", "program": "dft", "known_error": "On oxides and halides with a U in our tests, it told rightly whether a magnet has a net moment or is an antiferromagnet in 158 of 184, missed measured ordered moments by 0.3 μB on average, and gave an order to 10 of 11 that really have none."}, "notes": ["The moments are spins alone, and a site's is that within a sphere whose radius is about 0.4 of its atom's shortest bond.", "The values with spin–orbit coupling rest on a further run, with no atom moved and the spins started along c. All the others leave it out.", "The polarisation is averaged over about 0.1 eV.", "Nearly all the compounds of Ra from which the hull is built are copies of like elements' compounds, so a missing competing phase is likelier than usual."], "caution": "Some of these results are doubtful; see the notes after them.", "structure": {"cell": {"a": 8.555}, "sites": [["Ra", "8c", 0.25, 0.25, 0.25], ["Fe", "4a", 0, 0, 0], ["Th", "4b", 0.5, 0.5, 0.5], ["O", "24e", 0.234, 0, 0]], "relaxed_in": "r²SCAN+U (U = 2.5 eV on Fe)", "starting_structure": "a guess, made by putting other elements into another crystal's structure, with its cell estimated from like compounds, by learned potentials and a fit to DFT's volumes"}, "values": {"magnetic_order": "ferromagnetic", "kind_of_order_is_decided_in_this_method": false, "net_moment_μB_per_formula_unit": 4.0, "magnetisation_T": 0.3, "site_moments_μB": {"Fe": 3.71}, "spin_polarisation_at_fermi_level_percent": 100, "whole_band_gap_of_the_insulating_spin_eV": 2.7, "with_spin_orbit": {"sizes_of_spin_moments_μB": {"Fe": 3.72}, "net_spin_moment_μB_per_formula_unit": 4.03}, "without_it_on_the_same_k_points": {"sizes_of_spin_moments_μB": {"Fe": 3.71}, "net_spin_moment_μB_per_formula_unit": 4.0}, "list_of_orders": [{"order": "parallel spins", "energy_meV_per_magnetic_atom": 0}, {"order": "spins opposed in 2/3 of the Fe–Fe pairs at 6.05 Å", "energy_meV_per_magnetic_atom": 7.7}, {"order": "spins opposed in 1/4 of the Fe–Fe pairs at 6.05 Å", "energy_meV_per_magnetic_atom": 56}, {"order": "spins opposed in half of the Fe–Fe pairs at 6.05 Å", "energy_meV_per_magnetic_atom": 193}]}, "ground_state": {"method": "r²SCAN+U", "program": "dft", "energy_above_hull_meV_per_atom": 60}, "notes_on_the_results": {"notes": ["By their coarse meshes of k-points, the list's energies can be several meV off.", "The magnetic order is undecided, since the lowest states are too close to rank with confidence. One of them has opposed spins and no net moment, and the values are for another.", "This is the lowest state found from five collinear starts. The list's distances and energies, per Fe, are from rougher runs with fewer k-points, on the structure relaxed from parallel spins. With the full k-points, and relaxed only where that promised a gain, the best other state lies 1.1 meV per Fe higher. The list leaves out the state without moments, which lies at +2923.", "The Fe ions lie on a symmetry axis and, by a rough count from the net moment, may have their d level partly filled, and no run started from a Jahn–Teller distortion that alternates from ion to ion. So r²SCAN+U could have missed a gap that needs such a distortion, or an order of the orbitals or charges.", "The electrons with a U may settle in several states, and this is the lowest that a search found in this cell.", "It is a half-metal, with its gap in the minority spin.", "The crystal comes out as a metal with its U, which suits insulators: a U favours moments, and an order of charges or orbitals that would open a gap can be missed."]}}